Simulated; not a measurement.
{"formula": "LaPdGa3", "space_group": "Cmcm", "property": "relaxed structure and formation energy", "method": {"name": "r²SCAN", "program": "our DFT code", "known_error": "On alloys and other crystals with few anions or none in our tests, it missed measured formation enthalpies by 0.05 eV per atom and volumes by 1.5% on average. Its competing phases and elements may have used any of our builds. Put on one zero, their energies agreed within 0.13 meV per atom in nine of ten, but about one magnetic run in fifty ended in another state."}, "notes": ["A learned potential took the relaxation's first steps, and DFT finished it. No distortion of lower symmetry was looked for, except any that an order of spins or orbitals brings, so the crystal may be unstable against one.", "The hull is built from a list of measured and predicted phases of these elements, in the same method. Most of those were relaxed by a learned potential and then loosely by DFT, which in a few left the potential's cell as it was.", "In our tests the cohesive energies of 22 transition metals missed by 0.4 eV per atom on average, and a compound carries its elements' errors in proportion.", "The states at the Fermi level are averaged over about 0.1 eV.", "A label such as Ga1 counts that element's sites, in the structure's order.", "The formation energy is relative to double hcp La, fcc Pd (ferromagnetic in r²SCAN, unlike the real metal; the moments lower that metal by about 10 meV per Pd atom) and α-Ga."], "values": {"formation_energy_eV_per_atom": -0.816, "energy_above_hull_meV_per_atom": 0, "cohesive_energy_eV_per_atom": 4.13, "band_gap_eV": 0.0, "states_at_fermi_level_per_eV_per_atom": 0.42, "unenhanced_sommerfeld_coefficient_mJ_per_K2_per_mol_of_atoms": 0.98, "density_g_per_cm3": 7.65, "volume_Å3_per_atom": 19.74, "magnetic_order": "none", "dimensions_of_bonding": 3, "is_polar": false, "nearest_neighbours_Å": {"Pd–Ga": 2.51, "La–Ga": 3.17}, "neighbours": {"La": "12 Ga at 3.17 to 3.44 Å and 5 Pd (2 at 3.28, 1 at 3.41 and 2 at 3.66 Å)", "Pd": "5 Ga (1 at 2.51 and 4 at 2.55 Å), 5 La (2 at 3.28, 1 at 3.41 and 2 at 3.66 Å) and 2 Pd at 3.59 Å", "Ga1": "1 Pd at 2.51 Å, 4 Ga at 2.63 Å and 4 La (2 at 3.17 and 2 at 3.30 Å)", "Ga2": "2 Pd at 2.55 Å, 5 Ga (2 at 2.63, 1 at 2.80 and 2 at 2.97 Å) and 4 La (2 at 3.36 and 2 at 3.44 Å)"}, "lowest_mixture_of_other_formulas": [{"formula": "La2Pd3Ga5", "space_group": "Ibam", "share_of_atoms": 0.5, "formation_energy_eV_per_atom": -0.854, "structure_is_from": "Alexandria"}, {"formula": "La2PdGa7", "space_group": "P4mm", "share_of_atoms": 0.5, "formation_energy_eV_per_atom": -0.704, "structure_is_by_analogy": true}], "energy_above_that_mixture_meV_per_atom": -37}, "structure": {"cell": {"a": 6.423, "b": 10.351, "c": 5.939}, "sites": [["La", "4c", 0, 0.2328, 0.25], ["Pd", "4c", 0, 0.9029, 0.25], ["Ga", "4c", 0, 0.6604, 0.25], ["Ga", "8e", 0.2824, 0, 0]], "relaxed_in": "r²SCAN", "before_relaxation": {"source": "a calculated one from the Alexandria database", "space_group": "Cmcm", "cell": {"a": 6.438, "b": 10.416, "c": 6.009}, "sites": [["La", "4c", 0, 0.2345, 0.25], ["Pd", "4c", 0, 0.902, 0.25], ["Ga", "4c", 0, 0.6617, 0.25], ["Ga", "8e", 0.2809, 0, 0]]}}, "notes_on_the_results": {"notes": ["An estimate puts this formula's other structure higher. It rests on a stored DFT result in ABINIT's r²SCAN, shifted by a fit to the scale of our DFT code's r²SCAN. Only the shift depends on a structure that a learned potential relaxed. The nearest is in space group I-4m2, and is estimated to lie about 50 meV per atom higher.", "The relaxed crystal is itself among the listed phases, one built by analogy.", "No lower state came from starting with parallel or opposed spins."]}, "run_times": {"relaxation_and_ground_state": ["The learned potential PET-MAD, first guess at the structure, which DFT may not use (10 atoms): 17 s on 4 vCPUs (AMD EPYC).", "Our DFT code, r²SCAN single point, 9 runs (10 atoms): from 13 s (180 k-points, light settings) to 44 s (180 k-points, spin-polarised, light settings) on 4 vCPUs (AMD EPYC), summing to 3.2 min.", "Our DFT code, r²SCAN single point, 4 runs (20 atoms, spin-polarised, light settings): from 16 s to 21 s (both of those: 90 k-points) on 16 vCPUs (AMD EPYC), summing to 76 s.", "Our DFT code, r²SCAN relaxation, 2 runs (10 atoms): 14 s (448 k-points, 4 steps) and 15 s (192 k-points, 6 steps) on 16 vCPUs (AMD EPYC).", "Our DFT code, r²SCAN single point with band energies (10 atoms, 240 k-points, bands at 211 k-points): 17 s on 16 vCPUs (AMD EPYC).", "Together these used 46 vCPU-minutes."]}}